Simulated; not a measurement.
{"formula": "Ca4Zn3FeSi8O24", "space_group": "P1", "property": "electric field gradients and quadrupole couplings", "method": {"name": "r²SCAN+U (U = 2.5 eV on Fe)", "program": "dft", "known_error": "In our tests on 74 crystals, none a known magnet or with a U, 83 quadrupole couplings lay typically 10% from the measured ones, but small ones can be far off, and in four salts with nearly degenerate d orbitals Fe's Mössbauer splittings were mostly 1.6 to 3 times too large."}, "notes": ["The gradients are for atoms at rest. Vzz is the tensor's principal value of largest size. A coupling is the size of eQVzz/h, for the isotope's tabulated quadrupole moment Q (Stone, IAEA, INDC(NDS)-0833, 2021). A site's number counts its element's sites in the structure's order.", "The gradients are those of the magnetic state, whose order, uneven filling of the orbitals or slight distortion can give a site a gradient or an asymmetry that the structure's symmetry forbids. Where it makes a site's atoms differ, the largest is given. An NQR line leaves out the hyperfine field of that order, which would split it.", "The remaining notes are on the crystal's structure and ground state.", "In our tests on oxides, the gap in r²SCAN with a U missed measured ones by 0.5 eV on average, and was about as often too wide as too narrow.", "r²SCAN+U can choose the wrong magnetic order, or give one to a crystal that really has none."], "caution": "Some of these results are doubtful; see the notes after them.", "values": {"sites": {"Ca1": {"Vzz_1e21_V_per_m2": 4.06, "asymmetry": 0.84, "isotope": "43Ca", "quadrupole_coupling_size_MHz": 4.01, "highest_NQR_line_MHz": 0.794}, "Ca2": {"Vzz_1e21_V_per_m2": 4.09, "asymmetry": 0.81, "isotope": "43Ca", "quadrupole_coupling_size_MHz": 4.03, "highest_NQR_line_MHz": 0.803}, "Ca3": {"Vzz_1e21_V_per_m2": 3.99, "asymmetry": 0.77, "isotope": "43Ca", "quadrupole_coupling_size_MHz": 3.93, "highest_NQR_line_MHz": 0.789}, "Ca4": {"Vzz_1e21_V_per_m2": 4.08, "asymmetry": 0.81, "isotope": "43Ca", "quadrupole_coupling_size_MHz": 4.02, "highest_NQR_line_MHz": 0.801}, "Zn1": {"Vzz_1e21_V_per_m2": 1.23, "asymmetry": 0.26, "Vzz_axis": "at 62° to its shortest bond (to O)", "isotope": "67Zn", "quadrupole_coupling_size_MHz": 3.62, "highest_NQR_line_MHz": 1.07}, "Zn2": {"Vzz_1e21_V_per_m2": 1.07, "asymmetry": 0.87, "Vzz_axis": "at 54° to its shortest bond (to O)", "isotope": "67Zn", "quadrupole_coupling_size_MHz": 3.15, "highest_NQR_line_MHz": 0.851}, "Zn3": {"Vzz_1e21_V_per_m2": -1.33, "asymmetry": 0.97, "isotope": "67Zn", "quadrupole_coupling_size_MHz": 3.91, "highest_NQR_line_MHz": 1.04}, "Fe": {"Vzz_1e21_V_per_m2": 19.4, "asymmetry": 0.17}, "Si1": {"Vzz_1e21_V_per_m2": -4.58, "asymmetry": 0.5}, "Si2": {"Vzz_1e21_V_per_m2": -4.51, "asymmetry": 0.51}, "Si3": {"Vzz_1e21_V_per_m2": -4.51, "asymmetry": 0.5}, "Si4": {"Vzz_1e21_V_per_m2": -4.49, "asymmetry": 0.51}, "Si5": {"Vzz_1e21_V_per_m2": -4.67, "asymmetry": 0.49}, "Si6": {"Vzz_1e21_V_per_m2": -4.54, "asymmetry": 0.53}, "Si7": {"Vzz_1e21_V_per_m2": -4.42, "asymmetry": 0.49}, "Si8": {"Vzz_1e21_V_per_m2": -4.25, "asymmetry": 0.49}, "O1": {"Vzz_1e21_V_per_m2": 4.94, "asymmetry": 0.47, "isotope": "17O", "quadrupole_coupling_size_MHz": 3.06, "highest_NQR_line_MHz": 0.882}, "O2": {"Vzz_1e21_V_per_m2": 5.94, "asymmetry": 0.07, "isotope": "17O", "quadrupole_coupling_size_MHz": 3.68, "highest_NQR_line_MHz": 1.1}, "O3": {"Vzz_1e21_V_per_m2": 5.33, "asymmetry": 0.13, "isotope": "17O", "quadrupole_coupling_size_MHz": 3.3, "highest_NQR_line_MHz": 0.987}, "O4": {"Vzz_1e21_V_per_m2": 4.87, "asymmetry": 0.5, "isotope": "17O", "quadrupole_coupling_size_MHz": 3.01, "highest_NQR_line_MHz": 0.866}, "O5": {"Vzz_1e21_V_per_m2": 4.73, "asymmetry": 0.56, "isotope": "17O", "quadrupole_coupling_size_MHz": 2.93, "highest_NQR_line_MHz": 0.834}, "O6": {"Vzz_1e21_V_per_m2": 7.79, "asymmetry": 0.22, "isotope": "17O", "quadrupole_coupling_size_MHz": 4.82, "highest_NQR_line_MHz": 1.43}, "O7": {"Vzz_1e21_V_per_m2": 7.89, "asymmetry": 0.23, "isotope": "17O", "quadrupole_coupling_size_MHz": 4.88, "highest_NQR_line_MHz": 1.45}, "O8": {"Vzz_1e21_V_per_m2": 5.85, "asymmetry": 0.1, "isotope": "17O", "quadrupole_coupling_size_MHz": 3.62, "highest_NQR_line_MHz": 1.08}, "O9": {"Vzz_1e21_V_per_m2": 5.87, "asymmetry": 0.08, "isotope": "17O", "quadrupole_coupling_size_MHz": 3.63, "highest_NQR_line_MHz": 1.09}, "O10": {"Vzz_1e21_V_per_m2": 7.85, "asymmetry": 0.22, "isotope": "17O", "quadrupole_coupling_size_MHz": 4.86, "highest_NQR_line_MHz": 1.44}, "O11": {"Vzz_1e21_V_per_m2": 7.86, "asymmetry": 0.25, "isotope": "17O", "quadrupole_coupling_size_MHz": 4.86, "highest_NQR_line_MHz": 1.44}, "O12": {"Vzz_1e21_V_per_m2": 4.92, "asymmetry": 0.46, "isotope": "17O", "quadrupole_coupling_size_MHz": 3.05, "highest_NQR_line_MHz": 0.88}, "O13": {"Vzz_1e21_V_per_m2": 4.72, "asymmetry": 0.41, "isotope": "17O", "quadrupole_coupling_size_MHz": 2.92, "highest_NQR_line_MHz": 0.851}, "O14": {"Vzz_1e21_V_per_m2": 5.88, "asymmetry": 0.07, "isotope": "17O", "quadrupole_coupling_size_MHz": 3.64, "highest_NQR_line_MHz": 1.09}, "O15": {"Vzz_1e21_V_per_m2": 5.83, "asymmetry": 0.09, "isotope": "17O", "quadrupole_coupling_size_MHz": 3.61, "highest_NQR_line_MHz": 1.08}, "O16": {"Vzz_1e21_V_per_m2": 5.07, "asymmetry": 0.32, "isotope": "17O", "quadrupole_coupling_size_MHz": 3.14, "highest_NQR_line_MHz": 0.924}, "O17": {"Vzz_1e21_V_per_m2": 4.9, "asymmetry": 0.47, "isotope": "17O", "quadrupole_coupling_size_MHz": 3.03, "highest_NQR_line_MHz": 0.875}, "O18": {"Vzz_1e21_V_per_m2": 7.87, "asymmetry": 0.24, "isotope": "17O", "quadrupole_coupling_size_MHz": 4.87, "highest_NQR_line_MHz": 1.45}, "O19": {"Vzz_1e21_V_per_m2": 7.91, "asymmetry": 0.21, "isotope": "17O", "quadrupole_coupling_size_MHz": 4.9, "highest_NQR_line_MHz": 1.46}, "O20": {"Vzz_1e21_V_per_m2": 5.56, "asymmetry": 0.04, "isotope": "17O", "quadrupole_coupling_size_MHz": 3.44, "highest_NQR_line_MHz": 1.03}, "O21": {"Vzz_1e21_V_per_m2": 5.85, "asymmetry": 0.09, "isotope": "17O", "quadrupole_coupling_size_MHz": 3.62, "highest_NQR_line_MHz": 1.08}, "O22": {"Vzz_1e21_V_per_m2": 7.83, "asymmetry": 0.24, "isotope": "17O", "quadrupole_coupling_size_MHz": 4.85, "highest_NQR_line_MHz": 1.44}, "O23": {"Vzz_1e21_V_per_m2": 7.91, "asymmetry": 0.22, "isotope": "17O", "quadrupole_coupling_size_MHz": 4.89, "highest_NQR_line_MHz": 1.45}, "O24": {"Vzz_1e21_V_per_m2": 5.08, "asymmetry": 0.41, "isotope": "17O", "quadrupole_coupling_size_MHz": 3.15, "highest_NQR_line_MHz": 0.915}}}, "structure": {"cell": {"a": 5.259, "b": 6.633, "c": 13.322, "alpha": 90.73, "beta": 101.26, "gamma": 101.46}, "sites": [["Ca", "1a", 0, 0, 0], ["Ca", "1a", 0.2006, 0.3996, 0.7031], ["Ca", "1a", 0.4941, 0.9955, 0.5009], ["Ca", "1a", 0.7018, 0.3973, 0.2007], ["Zn", "1a", 0.3048, 0.6044, 0.3038], ["Zn", "1a", 0.3976, 0.7935, 0.8988], ["Zn", "1a", 0.8031, 0.6051, 0.805], ["Fe", "1a", 0.8966, 0.7908, 0.3976], ["Si", "1a", 0.0606, 0.5061, 0.0413], ["Si", "1a", 0.1408, 0.8932, 0.6638], ["Si", "1a", 0.2369, 0.0778, 0.253], ["Si", "1a", 0.4682, 0.3206, 0.9486], ["Si", "1a", 0.5563, 0.5037, 0.542], ["Si", "1a", 0.6427, 0.8913, 0.1602], ["Si", "1a", 0.7328, 0.0788, 0.7553], ["Si", "1a", 0.9653, 0.3185, 0.4494], ["O", "1a", 0.0599, 0.6726, 0.9549], ["O", "1a", 0.0819, 0.5867, 0.1563], ["O", "1a", 0.1188, 0.81, 0.5495], ["O", "1a", 0.1417, 0.727, 0.7505], ["O", "1a", 0.2395, 0.9053, 0.3361], ["O", "1a", 0.2685, 0.3285, 0.5182], ["O", "1a", 0.2917, 0.3689, 0.0359], ["O", "1a", 0.3346, 0.0903, 0.9076], ["O", "1a", 0.3678, 0.3087, 0.2941], ["O", "1a", 0.4137, 0.0308, 0.1657], ["O", "1a", 0.428, 0.0693, 0.6876], ["O", "1a", 0.4706, 0.4941, 0.8657], ["O", "1a", 0.5507, 0.6682, 0.455], ["O", "1a", 0.5817, 0.5851, 0.6571], ["O", "1a", 0.6207, 0.8114, 0.0453], ["O", "1a", 0.6402, 0.723, 0.2456], ["O", "1a", 0.7305, 0.9043, 0.8378], ["O", "1a", 0.7727, 0.3306, 0.017], ["O", "1a", 0.7862, 0.3658, 0.5355], ["O", "1a", 0.8362, 0.0867, 0.4092], ["O", "1a", 0.8675, 0.3089, 0.7967], ["O", "1a", 0.9093, 0.0305, 0.6682], ["O", "1a", 0.9312, 0.066, 0.1854], ["O", "1a", 0.9673, 0.4909, 0.3655]], "relaxed_in": "r²SCAN+U (U = 2.5 eV on Fe)", "starting_structure": "a calculated one from the Materials Project"}, "ground_state": {"method": "r²SCAN+U", "program": "dft", "energy_above_hull_meV_per_atom": 8, "magnetic_order": "ferromagnetic", "kind_of_order_is_decided_in_this_method": false}, "notes_on_the_results": {"notes": ["Where the asymmetry is near 1, Vzz's sign and axis say little.", "The remaining notes are on the crystal's structure and ground state.", "The magnetic order is undecided, since the lowest states are too close to rank with confidence.", "The electrons with a U may settle in several states, and this is the lowest that a search found in this cell."]}, "run_times": {"this_property": ["r²SCAN+U single point with electric field gradients (40 atoms, 96 k-points, spin-polarised): 2.8 min on 16 vCPUs (AMD EPYC)."]}}